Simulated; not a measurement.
{"formula": "Ba2TiSi2O8", "space_group": "P4bm", "property": "point defect", "of": {"defect": "Ba vacancy"}, "method": {"name": "DD-RSH-CAM supercell at one k-point, with the atoms held where r²SCAN left them after a search in PBEsol, and corrected for its size", "program": "VASP 6.6.1, with our DFT code for the band gap and the permittivities, and pydefect 0.10.1 for the correction"}, "notes": ["Charges from +2 to −2 were calculated, in a supercell of 52 atoms whose images lie 10.0 Å apart. There, at one mean-value k-point, away from Γ, VASP relaxed 34 defect structures with PBEsol, and then, with r²SCAN, the best at each charge that the defect held. A relaxation stops, often at its first step in the second functional, once it is predicted to gain under 4 meV more in the first or 8 meV in the second, and that gain is counted. One that runs out of steps may have up to 50 meV left. The size correction (after Kumagai and Oba) uses a static permittivity of 8.1 to 16.4 by axis.", "VASP then ran DD-RSH-CAM on four of the defect's structures and on the perfect cell, with the atoms held. Those are the states that were stable in r²SCAN or might become so, and the hybrid hasn't tested any other charge. The valence-band top is the perfect cell's highest level, moved by r²SCAN's step from its k-point to the true top, and the gap of 8.4 eV is DD-RSH-CAM's by our DFT code. DD-RSH-CAM's share of exact exchange falls from 100% at short range to 32% at long range, which is the inverse of the crystal's electronic permittivity, and is half way between at 0.3 Å. Where a band edge is made of d levels whose shell isn't full, DD-RSH-CAM's gap can be far too wide: by 1 to 3 eV in the monoxides from MnO to NiO (Liu et al., 2020, J. Phys.: Condens. Matter 32, 015502). In our tests it is 0.7 eV too wide in TiO₂, whose shell is empty, and in LiCoO₂, whose cobalt has no moment, it is 6.5 eV where HSE06 gives 4.2.", "Only the nearest neighbours are listed, so longer bonds may be left out.", "The remaining notes are on the crystal's structure and ground state.", "In a wide-gap oxide of Ti, V, Nb, Ta, Mo or W, the gap in r²SCAN is typically 0 to 15% below the measured edge of absorption, by our tests."], "caution": "Some of these results are doubtful; see the notes after them.", "values": {"host_band_gap_eV": 8.4, "stable_charges": [0, -2], "further_charges_may_be_stable": true, "transition_levels": [{"charges": "0/-2", "above_valence_band_eV": 2.9, "below_conduction_band_eV": 5.49}]}, "structure": {"cell": {"a": 8.552, "c": 5.214}, "sites": [["Ba", "4c", 0.1731, 0.6731, 0], ["Ti", "2a", 0, 0, 0.4596], ["Si", "4c", 0.3719, 0.8719, 0.4831], ["O", "2a", 0, 0, 0.7833], ["O", "2b", 0.5, 0, 0.3673], ["O", "4c", 0.3736, 0.8736, 0.7884], ["O", "8d", 0.0772, 0.2073, 0.3518]], "relaxed_in": "r²SCAN", "starting_structure": "a measured one from the Crystallography Open Database"}, "ground_state": {"method": "r²SCAN", "program": "our DFT code", "energy_above_hull_meV_per_atom": 0, "magnetic_order": "none"}, "notes_on_the_results": {"notes": ["As the Fermi level rises through the gap, the defect's charge goes from 0 to −2. (0/−2) lies 2.90 eV above the valence-band top and 5.49 eV below the conduction-band bottom. It takes more than one electron at once, but there the charge −1 lies 0.02 eV higher, so near that a negative U isn't shown. No positive state was found to be stable in the gap.", "Counting from the valence-band top, the study from r²SCAN's energies, in HSE06's gap of 5.8 eV, has (0/−1) unsettled at 0.95 eV; (−1/−2) at 1.98 eV. That puts (−1/−2) 3.87 eV below HSE06's conduction-band bottom. That study's energy at a charge of −1 isn't plain r²SCAN's, whose self-interaction tends to spread a carrier. The trapped hole's energy is taken from its orbital, as calculated in the same structure without that carrier.", "At a charge of −2, its 8 nearest O (at first 2.66 to 3.00 Å away) move by up to 0.2 Å outwards. At a charge of 0, one O atom nearby moves 2.0 Å towards the site, and then has 1 Si at 1.59 Å and 1 Ti at 2.02 Å, while one other O atom moves 1.9 Å, and two O have formed a bond of 1.50 Å.", "At a charge of 0, DD-RSH-CAM leaves a force of 2.0 eV/Å, net of any in the perfect cell, on an atom, so that state might gain up to some tenths of an eV by relaxing. With self-interaction taken out, the study in r²SCAN traps a hole 1.98 eV from the valence-band top, at a charge of −1. Methods can differ by half an eV or more on such a carrier, even on one structure.", "At a charge of +2 at least one starting structure didn't settle, or rearranged the whole cell, and is left out. At a charge of 0 or above, the vacancy's holes can bond the anions around it in many ways. So further starting structures brought those anions together, or moved one towards the empty site. The most promising new structures, if any, were also relaxed in r²SCAN, and count where it finds them clearly lower. A still lower one isn't ruled out. At a charge of +1, r²SCAN's own state would be stable. It is left out, since this method can't put a further hole's energy on the same footing as the trapped first one's, so the defect may well turn positive."], "on_the_method": {"known_error": "This sort of defect wasn't checked systematically, but donors' levels deeper than 0.1 eV were 0.4 eV from measured ones on average, and anion vacancies' 0.2 eV."}}, "run_times": {"this_property": ["Our DFT code, r²SCAN DFPT permittivity and Born charges with their ground state (26 atoms, 24 k-points, further k-points of its own for the field's response): 20 s on 16 vCPUs (AMD EPYC).", "Our DFT code, RPA@r²SCAN dielectric matrix at one q-point with its ground state (26 atoms, 2 k-points, 1,591 empty bands, 150 eV screening cutoff): 42 s on 16 vCPUs (AMD EPYC).", "Our DFT code, DD-RSH-CAM single point (26 atoms, 16 k-points): 67 s on 16 vCPUs (AMD EPYC).", "Our DFT code, DD-RSH-CAM's screened stand-in single point with band energies (26 atoms, 16 k-points, bands at 5 k-points): 2.4 min on 16 vCPUs (AMD EPYC).", "Our DFT code, r²SCAN single point (26 atoms, 24 k-points): 9 s on 4 vCPUs (Intel Xeon 6975P-C).", "Our DFT code, HSE06 single point with band energies (26 atoms, 16 k-points, bands at 5 k-points): 2.0 min on 16 vCPUs (AMD EPYC).", "Our DFT code, r²SCAN single point with band energies (26 atoms, 54 k-points, bands at 4 k-points): 25 s on 4 vCPUs (Intel Xeon 6975P-C).", "Our DFT code, r²SCAN DFPT Γ-point phonons, permittivity and Born charges with their ground state (26 atoms, 24 k-points, further k-points of its own for the field's response): 98 s on 16 vCPUs (AMD EPYC).", "pydefect, finite-size charge corrections, 33 runs: 2 to 3 s each on 4 vCPUs, summing to 72 s.", "Its runs, timed or not, include those on the perfect crystal, and the semilocal search for the defect's structures."]}}